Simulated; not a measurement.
{"film": "amorphous In–Ga–Zn oxide (In:Ga:Zn = 1:1:2)", "defect": "one F in place of an O", "series": "F atoms in place of O in amorphous In–Ga–Zn oxide (In:Ga:Zn = 1:1:2), from site to site", "method": "Plane-wave PAW DFT in our DFT code, at the one k-point (¼, ¼, ¼) and at the film's own fixed lattice. r²SCAN found the structures, with the middle of a smooth cutoff at 330 eV in the searches and then at 540 eV. HSE06, DD-PBE0 and HISS are single points at those structures, at 510 eV. DD-PBE0 has 1/ε∞ = 0.28 of exact exchange, by the film's calculated ε∞, and HISS is a double range-separated hybrid. An even number of electrons was relaxed without spin, and then tested for a lower magnetic state in r²SCAN, but not in the hybrids. \"HSE06, relaxed\" is no single point, but has each structure converged again in HSE06. At each charge DFT relaxed starting structures about the site. Where a first round of those gave a form of the wanted sort, with an even number of electrons, a learned potential proposed more. The lowest form of that sort was taken, which needn't be the lowest in the cell. Where hops were searched, it then settled, step by step, into any lower minimum that it reaches with its charge kept, either over less than 0.2 eV or, if that minimum is no hop away, by a way no higher than its lowest hop. The film wasn't annealed about it. At +1 it's the ion F⁻ at the chosen O's site, or within 2.5 Å of it. At −1, r²SCAN searched for a form that traps two further electrons on metals, of which one lies within 4.2 Å of that site or of the ion. Where there is none, or the level (+1/−1) lies over the conduction edge, it's a shallow donor as far as this search shows, and any such trap is at most metastable. Its starts had the ion at or beside its site, so that form and level are for an ion that has had no time to diffuse away. Parting into a neutral vacancy and a distant ion is often lower, and is estimated apart, where both were calculated. That adds the vacancy's formation energy to that of the added ion that is its cell's lowest in r²SCAN, with no interaction or barrier. Charge 0 wasn't searched, since all three traps of one electron that we tested gave it to the band in a larger cell. A formation energy has the Fermi level at the same method's conduction edge, counts F from ½F₂ and O from ½O₂ at rest, and has Kumagai and Oba's correction for a charge's images. A level (q/q′) is the Fermi level at which those charges' lowest forms tie. Unless they say otherwise, levels are counted from the same method's conduction edge in the perfect cell, with its atoms at rest, so a positive one is in the band. The valence edge is that cell's highest filled level, and a level under it means that the holes would rather be in the band. Two charges' forms may lie at different places, and what is calculated from both then includes the energy of that move. The edges are from a 2×2×2 mesh through Γ. Electrons that spread over more than a quarter of the atoms are the band's, and give no value. Atoms' charges and spins, lengths and harmonic wavenumbers are r²SCAN's, the last with all but the defect's own atoms held. A free energy adds the ideal gases, those atoms' modes and an O₂'s spin states, less the chosen O's three modes for each O of the film that those atoms include or replace, and no other change in the film's vibrations or edges. To see whether the glass itself had relaxed, each of r²SCAN's forms was undone and relaxed, which can miss a gain. A form one hop away wasn't, and may include one. It's the end of a hop that was recorded, and others may end lower. In, Ga and Zn count as bonded to O, F or N within 2.65, 2.35 and 2.5 Å, and to Cl within 0.35 more. Two anions are bonded within 2.1 Å, or 2.3 with Cl. A metal's count of O leaves out an added O₂. Its bond to O is broken or made if it passes that length by 0.15 Å on both sides. Coordinates are in Å from the middle of the defect's anions, or from the O that has most of a lone hole, as are a form's distances to the chosen site and to other forms. The film's change leaves out any atom that is added or taken out, with its bonds.", "film's_making": "The film is modelled by 8 cubic, periodic and stoichiometric cells of 162 atoms, with no surface and no hydrogen of their own. A learned potential cooled each from a melt, at 30 K/ps from 1,900 to 700 K, at no pressure. Most compositions were cooled more slowly, but those like this one then tend to crystallise. r²SCAN relaxed the cells to zero pressure, though a cube keeps a shear stress of about 1 GPa, and aged them: it put a vacancy (neutral, and +2) or a proton at each O, or a hydride beside each metal atom, relaxed, undid that and relaxed again, and kept any form that was over 0.04 eV lower with no O–O or metal–metal bond. A wider search can still find lower ones. A sputtered or ALD film isn't made so, and its structure may differ.", "known_errors": "At 30 sites of ten such defects in three compositions, r²SCAN's search was repeated with up to twice the starts and other random shakes. Of their 55 forms, 51 kept their energy within 0.05 eV. The other four differed by 0.3 to 0.5 eV (20 to 35% of r²SCAN's mean gap), two each way, so a search can miss a lower form. The two that fell were among the five traps beside F or Cl, so the level (+1/−1) may well be too high, there by 0.15 eV. In cells four times as large, relaxed again in r²SCAN at the lower cutoff and with no new search, 55 formation energies moved by 0.13 eV, and 39 levels by 0.12 (root mean squares; both about 9% of that gap). Those of charged added O, of two holes and of two trapped electrons moved by up to 0.5. At the same structures, 16 r²SCAN levels differed in VASP by 0.04 eV, and 47 formation energies by 0.08 (root mean squares; 3 and 6% of that gap). From each method's conduction edge, 27 two-electron levels of added O, and of N, F or Cl in an O's place, lay on average 0.60 eV higher in r²SCAN than in the RPA with G₀W₀'s edge, and 0.42 higher in HSE06 (20 and 14% of G₀W₀'s gap). DD-PBE0's and HISS's differed from the RPA's by 2 and 4% of it (root mean squares).", "lab_check": "No energy or level of this defect in an amorphous film was compared with a measurement, so those and their trends with composition are unchecked. In crystals, the enthalpies of making ZnF₂ and GaF₃ from their metals' oxides and F₂, with O₂ given off, were compared with measured ones, at 298 K and with r²SCAN's harmonic modes. HSE06's were 2.5% off (0.05 eV for each F; a root mean square), within our bar of 0.2 eV, r²SCAN's and DD-PBE0's 3%, and HISS's 6%. In crystalline In₂O₃ and ZnO, r²SCAN's search found no form that traps further electrons. That agrees with measured films of In₂O₃ and (Mg,Zn)O, in which F is a shallow donor, though most of their F gives no carrier. HSE06's gap of amorphous InGaZnO₄ is 21% under measured ones, and DD-PBE0's and HISS's are 8 to 9% over.", "cell": {"atoms": "In18 Ga18 Zn36 O90", "side_Å": 12.91, "film's_density_g/cm³": 5.67}, "site": "cell 7, site 139 (GaZn3), an O that was chosen at random, apart from its cell's others", "that_O_in_the_perfect_film": {"its_metals_(and_how_many_O_each_has)": "Ga at 1.83 Å (4 O), Zn at 1.95 Å (4 O), Zn at 1.97 Å (4 O), Zn at 2.05 Å (4 O)", "Bader_charge_e": -1.31, "electron's_potential_energy_over_the_mean_at_O_eV": -0.23, "atoms_within_3.5_Å_of_it_xyz": "O 0.00 0.00 0.00; Ga -0.45 -1.42 1.06; Zn 1.76 0.02 -0.85; Zn -1.51 0.51 -1.16; Zn -0.16 1.52 1.36; O -1.25 2.33 -0.20; O 0.94 -1.64 2.21; O -2.19 -1.14 1.63; O -0.33 -2.96 0.03; O 1.60 1.76 -1.90; O -2.71 -1.05 -1.19; O 1.21 2.75 0.89; O 1.84 -1.66 -1.93; O 3.19 0.07 0.43; O -0.63 0.71 3.09; Zn 0.49 3.24 -0.83; Zn 0.34 -2.96 -1.80"}, "cell's_gap_eV": {"r²SCAN": 1.4, "HSE06": 2.58, "DD-PBE0": 3.57, "HISS": 3.47, "HSE06, relaxed": 2.64}, "calculated_static_permittivity_in_the_correction": 11.5, "charges": [{"charge": "+1", "starting_structures": "26", "it_is": "a fluoride ion", "its_anions": [{"atom": "F", "its_metals_(and_how_many_O_each_has)": "Zn at 2.04 Å (3 O), Zn at 2.10 Å (3 O), Zn at 2.17 Å (3 O), Ga at 2.34 Å (4 O)", "Bader_charge_e": -0.8}], "from_the_chosen_site_Å": 0.17, "film's_change": {"furthest_move": "Ga by 0.65 Å", "move_over_0.5_Å": "1 Ga and 1 O", "bonds_broken": "1 In–O", "bonds_made": "1 Ga–O"}, "atoms_within_3.5_Å_xyz": "F 0.00 0.00 0.00; Zn 1.82 0.14 -0.92; Zn -1.62 0.63 -1.18; Zn -0.20 1.64 1.41; Ga -0.66 -1.70 1.47; O -1.25 2.32 -0.17; O 1.01 -1.43 2.14; O -0.38 -2.79 -0.02; O -2.27 -0.87 1.55; O 1.82 -1.50 -1.97; O 1.59 1.87 -1.91; O -2.74 -0.92 -1.26; O 1.19 2.81 0.88; O 3.17 0.22 0.42; O -0.65 0.86 3.10; Zn 0.31 -2.77 -1.82; Zn 0.46 3.32 -0.84", "its_own_atoms'_wavenumbers_cm⁻¹": [342, 266, 234], "formation_energy_eV": {"r²SCAN": -0.6, "HSE06": -0.33, "DD-PBE0": 0.1, "HISS": 0.1, "HSE06, relaxed": -0.31}, "of_which_the_images'_correction_in_r²SCAN_eV": 0.13, "to_add_for_a_free_energy_eV": {"against": "1 bar of F₂ and 0.2 bar of O₂", "100 °C": -0.08}}, {"charge": "−1", "starting_structures": "38, of which 27 shared their charge with a band, or had no bond to hold it", "it_is": "a fluoride ion, with two electrons trapped near it", "its_anions": [{"atom": "F", "its_metals_(and_how_many_O_each_has)": "Zn at 2.04 Å (3 O), Zn at 2.13 Å (3 O), Ga at 2.24 Å (4 O), Zn at 2.28 Å (2 O)", "Bader_charge_e": -0.8}], "trapped_electrons": {"of_the_highest_filled_level": "Zn with 2 O has 16% (and gains 0.46 e), Zn with 3 O has 13% (and gains 0.40 e), Zn with 3 O has 12% (and gains 0.30 e)", "closest_of_those_metals": "Zn–Zn at 2.51 Å, against 3.06 in the perfect film"}, "from_the_chosen_site_Å": 0.25, "film's_change": {"furthest_move": "O by 2.27 Å", "move_over_0.5_Å": "3 O and 1 Ga", "bonds_broken": "1 In–O and 3 Zn–O", "bonds_made": "1 In–O and 1 Ga–O"}, "atoms_within_3.5_Å_xyz": "F 0.00 0.00 0.00; Zn 1.80 0.20 -0.93; Zn -0.26 1.65 1.32; Ga -0.62 -1.63 1.41; Zn -1.44 0.72 -1.62; O -1.25 2.26 -0.28; O 1.04 -1.36 2.12; O -0.40 -2.73 -0.07; O -2.25 -0.85 1.59; O -2.70 -0.73 -1.28; O 1.84 -1.46 -1.99; O 1.56 1.91 -1.92; O 3.17 0.28 0.40; O 1.12 2.90 0.89; O -0.62 0.96 3.09; Zn 0.32 -2.73 -1.85", "its_own_atoms'_wavenumbers_cm⁻¹": [326, 285, 214], "trapped_electrons'_Kohn–Sham_level_from_the_conduction_edge_eV": {"r²SCAN": -0.71, "HSE06": -1.4, "DD-PBE0": -2.29, "HISS": -1.93}, "formation_energy_eV": {"r²SCAN": 1.1, "HSE06": 1.02, "DD-PBE0": 0.65, "HISS": 1.0}, "of_which_the_images'_correction_in_r²SCAN_eV": 0.09, "to_add_for_a_free_energy_eV": {"against": "1 bar of F₂ and 0.2 bar of O₂", "100 °C": -0.08}}], "between_the_charges'_forms_in_r²SCAN_Å": {"+1 and −1": 0.1}, "levels_from_the_conduction_edge_eV": {"(+1/−1)": {"r²SCAN": 0.85, "HSE06": 0.67, "DD-PBE0": 0.28, "HISS": 0.45}}, "stablest_of_these_charges_at_the_conduction_edge,_before_any_hop": {"r²SCAN": "+1", "HSE06": "+1", "DD-PBE0": "+1", "HISS": "+1"}, "those_methods_agree_on_it": true, "formation_energy_of_this_site's_bare_vacancy,_before_any_settling_elsewhere,_by_charge_eV": {"+2": {"r²SCAN": 4.28, "HSE06": 4.55, "DD-PBE0": 5.45, "HISS": 5.63, "HSE06, relaxed": 4.59}, "0": {"r²SCAN": 3.86, "HSE06": 3.74, "DD-PBE0": 3.83, "HISS": 4.24, "HSE06, relaxed": 3.73}}, "energy_of_filling_it_from_½F₂,_with_electrons_at_the_conduction_edge_eV": {"from charge 0 to +1": {"r²SCAN": -4.46, "HSE06": -4.07, "DD-PBE0": -3.73, "HISS": -4.14, "HSE06, relaxed": -4.04}, "from charge +2 to +1": {"r²SCAN": -4.88, "HSE06": -4.88, "DD-PBE0": -5.36, "HISS": -5.53, "HSE06, relaxed": -4.9}}, "if_it_parts_into_that_vacancy_and_a_distant_ion": {"added_ions_compared_in_this_cell": 2, "formation_energy_of_the_lowest_at_−1_eV": {"r²SCAN": -3.45, "HSE06": -3.44, "DD-PBE0": -3.92, "HISS": -4.13, "HSE06, relaxed": -3.46}, "its_sum_with_the_neutral_vacancy's_eV": {"r²SCAN": 0.41, "HSE06": 0.31, "DD-PBE0": -0.09, "HISS": 0.11, "HSE06, relaxed": 0.27}, "that_sum_over_the_searched_form_at_−1_eV": {"r²SCAN": -0.69, "HSE06": -0.71, "DD-PBE0": -0.74, "HISS": -0.89}, "level_(+1/−1)_with_that_sum,_from_the_conduction_edge_eV": {"r²SCAN": 0.5, "HSE06": 0.32, "DD-PBE0": -0.09, "HISS": 0.0, "HSE06, relaxed": 0.29}}, "notes": ["At charge −1, relaxing in HSE06 led to another structure, with a move of 0.6 Å, so that has no value.", "In r²SCAN, HSE06, DD-PBE0 and HISS it's a shallow donor here, unless the ion can leave its site behind, and this form at −1 is at most metastable."], "note_on_the_runs": "A run of rough relaxations has up to four, with the time of all and the steps of the longest.", "run_times": ["rough r²SCAN relaxations of a search, in our DFT code, 28 runs (162 atoms): 96 to 2,128 s each on 4 vCPUs (AMD EPYC, Intel Xeon).", "relaxations with a learned potential, and not DFT (162 atoms): 6 s on one shared H100.", "r²SCAN relaxation and single point, in our DFT code, 2 runs (162 atoms): 197 to 357 s each on 8 vCPUs (AMD EPYC, Intel Xeon).", "single points in HSE06, DD-PBE0, HISS, with the search for lower states, in our DFT code, 2 runs (162 atoms): 45 to 54 s each on one H100.", "HSE06 relaxation and single point, in our DFT code, 2 runs (162 atoms): 24 to 30 s each on one H100.", "r²SCAN force constants by finite differences, in our DFT code, 3 runs (162 atoms): 238 to 648 s each on 8 vCPUs (AMD EPYC, Intel Xeon).", "the molecule F₂ in each method, with its modes, in our DFT code (2 atoms): 385 s on 8 vCPUs (Intel Xeon).", "the molecule O₂ in each method, in our DFT code (2 atoms): 54 s on one H200.", "rough r²SCAN relaxations of a search, in our DFT code (162 atoms): 50 s on 8 vCPUs (AMD EPYC).", "r²SCAN relaxation and single point, in our DFT code (162 atoms): 19 s on one H200.", "single points in HSE06, DD-PBE0, HISS, with the search for lower states, in our DFT code (162 atoms): 43 s on one H200.", "HSE06 relaxation and single point, in our DFT code (162 atoms): 20 s on one H200.", "single points in r²SCAN, HSE06, DD-PBE0, HISS, with the search for lower states, in our DFT code (162 atoms): 115 s on one H200.", "single points in HSE06, with the search for lower states, in our DFT code (162 atoms): 37 s on one H200."]}